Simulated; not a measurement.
{"formula": "AgSbSO2F6", "space_group": "P2_1/c", "property": "surface energy and band edges", "of": {"face": "(0 0 1)", "termination": "half a plane of O, with S at 0.83 Å, half a plane of F at 1.10 Å, half a plane of O at 2.25 Å, SbF2 at 2.49 Å, Ag at 3.48 Å, 2 F at 3.79 Å, 2 F at 3.91 Å, Ag at 4.22 Å, SbF2 at 5.21 Å, 2 O at 5.48 Å, S at 6.34 Å, 4 F at 6.61 Å, S at 6.87 Å, 2 O at 7.73 Å and SbF2 at 8.00 Å beneath it as cut"}, "method": {"name": "r²SCAN on a slab", "program": "dft"}, "notes": ["The cut isn't flat, but goes round some atoms.", "The cut breaks 6.6 Ag–F (2.72 to 2.73 Å) and 3.3 Ag–O (2.54 Å) bonds per nm², for the two new faces together.", "The slab is bare and stoichiometric. A learned potential (PET-OMat) chose its cut and starting positions, from which r²SCAN relaxed it.", "The values leave out spin–orbit coupling.", "The remaining notes are on the crystal's structure and ground state.", "r²SCAN puts Cu's and Ag's filled d levels too high, so such a compound's gap is typically 1 to 2 eV too narrow, and can close.", "With spin–orbit coupling a gap in r²SCAN is usually too narrow, so it needn't be nearer the real one than the gap without."], "caution": "Some of these results are doubtful; see the notes after them.", "values": {"surface_energy_J_per_m2": null, "ionisation_energy_eV": null, "electron_affinity_eV": null}, "structure": {"cell": {"a": 7.535, "b": 8.099, "c": 13.231, "beta": 123.58}, "sites": [["Ag", "4e", 0.2068, 0.2426, 0.4666], ["Sb", "4e", 0.132, 0.7407, 0.3742], ["S", "4e", 0.5019, 0.575, 0.7259], ["O", "4e", 0.3639, 0.0459, 0.6449], ["O", "4e", 0.4174, 0.0707, 0.1508], ["F", "4e", 0.0789, 0.6925, 0.4958], ["F", "4e", 0.0698, 0.5344, 0.881], ["F", "4e", 0.1588, 0.2008, 0.2479], ["F", "4e", 0.1745, 0.714, 0.7481], ["F", "4e", 0.2005, 0.5146, 0.3747], ["F", "4e", 0.4245, 0.7188, 0.9928]], "relaxed_in": "r²SCAN", "starting_structure": "a calculated one from the Materials Project", "slab": {"atoms": 44, "thickness_A": 11.0, "surface_cell": {"a": 7.53, "b": 8.1, "gamma": 90.0}}}, "ground_state": {"method": "r²SCAN", "program": "dft", "energy_above_hull_meV_per_atom": 1, "magnetic_order": "none"}, "notes_on_the_results": {"notes": ["More than 3.5 Å below the face, neighbouring atoms move 0.7 Å against each other as the slab relaxes, so it may no longer be a piece of this crystal. So its figures are unreliable, and none is given as a value.", "The remaining notes are on the crystal's structure and ground state.", "The ground state's band edges weren't searched for again with spin–orbit coupling, so its gap with that may be too wide."], "on_the_method": {"known_error": "None applies, since it gives no value."}}, "run_times": {"this_property": ["The learned potential PET-OMat, first guess at the structure, which DFT may not use (44 atoms): 17 s on 4 vCPUs (AMD EPYC).", "The learned potential PET-OMat, screening and relaxations of candidate slabs, 5 runs: from 2.7 min (at most 128 atoms, 1 face) to 10 min (at most 128 atoms, 7 faces) on 16 vCPUs (AMD EPYC), summing to 30 min.", "r²SCAN relaxation in a fixed cell, 9 runs (cell with vacuum): from 1.7 min (44 atoms, 6 k-points, 17 steps) to 6.8 min (132 atoms, 4 k-points, 13 steps) on 16 vCPUs (Intel Xeon), summing to 31 min.", "r²SCAN single point, 15 runs: from 9 s (44 atoms, 18 k-points) to 2.7 min (132 atoms, 6 k-points, cell with vacuum) on 16 vCPUs (Intel Xeon), summing to 16 min.", "r²SCAN single point with band energies, 5 runs: from 8 s (44 atoms, 18 k-points, bands at 1 k-point) to 4.7 min (132 atoms, 6 k-points, bands at 17 k-points, cell with vacuum) on 16 vCPUs (Intel Xeon), summing to 16 min.", "r²SCAN single point with band energies (44 atoms, 12 k-points, bands at 1 k-point): 41 s on 4 vCPUs (Intel Xeon).", "HSE06 single point with band energies (44 atoms, 18 k-points, bands at 3 k-points): 64 s on 32 vCPUs (Intel Xeon).", "HSE06 single point, 3 runs (88 atoms, 4 k-points, cell with vacuum): 3.4 to 5.4 min each on 16 vCPUs (Intel Xeon), summing to 13 min.", "Together these used 29 vCPU-hours.", "These runs were for 5 cuts of its faces together."]}}